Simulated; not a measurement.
{"formula": "Ba2GdInTe5", "space_group": "Cmc2_1", "property": "relaxed structure and ground state", "method": {"name": "r²SCAN", "program": "dft", "in_general": "The crystal is relaxed with density functional theory in a plane-wave PAW code, using r²SCAN, a meta-GGA functional, with spin. DFT starts from a learned potential's guess (PET-MAD or PET-OMat) where that lies near the starting structure, and from the starting structure too where the guess goes far. A few collinear magnetic orders are tried wherever a moment survives, and the relaxation keeps the starting symmetry unless such an order lowers it. All this is at 0 K, for perfectly ordered crystals, without zero-point energy, spin–orbit coupling, a Hubbard U or long-range dispersion forces.", "caveats": ["Spin–orbit coupling, which is left out, may narrow this gap. In our tests on 257 tellurides, pooled over methods from PBE and r²SCAN to hybrids and G₀W₀, it took 0.2 eV off the gap in the median, and up to 0.6."]}, "structure": {"cell": {"a": 4.581, "b": 20.519, "c": 14.32}, "sites": [["Ba", "4a", 0, 0.1192, 0], ["Ba", "4a", 0, 0.1296, 0.3651], ["Gd", "4a", 0, 0.2085, 0.6628], ["In", "4a", 0, 0.4425, 0.2481], ["Te", "4a", 0, 0.049, 0.632], ["Te", "4a", 0, 0.2922, 0.0186], ["Te", "4a", 0, 0.3103, 0.3164], ["Te", "4a", 0, 0.3555, 0.6801], ["Te", "4a", 0, 0.4965, 0.9182]], "relaxed_in": "r²SCAN", "starting_structure": "a measured one from the Crystallography Open Database", "before_relaxation": {"space_group": "Cmc2_1", "cell": {"a": 4.501, "b": 20.064, "c": 14.078}, "sites": [["Ba", "4a", 0, 0.1191, 0], ["Ba", "4a", 0, 0.1308, 0.3674], ["Gd", "4a", 0, 0.2091, 0.6648], ["In", "4a", 0, 0.4442, 0.2483], ["Te", "4a", 0, 0.0499, 0.631], ["Te", "4a", 0, 0.292, 0.0218], ["Te", "4a", 0, 0.3097, 0.3166], ["Te", "4a", 0, 0.3562, 0.6818], ["Te", "4a", 0, 0.4959, 0.9207]]}}, "values": {"volume_Å3_per_atom": 37.39, "density_g_per_cm3": 5.85, "formation_energy_eV_per_atom": -1.567, "cohesive_energy_eV_per_atom": 3.99, "band_gap_eV": 1.1, "least_direct_gap_eV": 1.1, "magnetic_order": "antiferromagnetic", "net_spin_moment_μB_per_formula_unit": 0.0, "largest_atomic_spin_moment_μB": 7.02}, "measured": ["The calculation began from the structure of COD 4330903 (Yin et al., Inorganic Chemistry, 2012, doi:10.1021/ic301655e)."], "notes_on_the_results": {"notes": ["Relaxed Ba₂GdInTe₅: space group Cmc2_1, 18 atoms in the primitive cell, 37.39 Å³ per atom, 5.85 g/cm³", "Neighbours: Ba1 and Ba2 have 8 Te at 3.49 to 4.16 Å [more Te from 4.96 Å]. Gd has 6 Te at 3.03 to 3.30 Å [GdTe₆ octahedron, angles 85 to 96°]. In has 4 Te (1 at 2.74, 2 at 2.84 and 1 at 2.88 Å) [InTe₄, with angles of 97, 105, 108 and 120°]. Te1 has 2 In at 2.84 Å (108° apart), 1 Gd at 3.30 Å and 2 Ba at 3.94 and 4.16 Å. Te2 has 2 Gd at 3.08 Å (96° apart) and 3 Ba at 3.56 Å. Te3 has 1 In at 2.88 Å, 2 Gd at 3.20 Å and 3 Ba at 3.77 Å. Te4 has 1 Gd at 3.03 Å and 4 Ba (2 at 3.49 and 2 at 3.52 Å). Te5 has 1 In at 2.74 Å and 4 Ba (2 at 3.54 and 2 at 3.60 Å).", "Formation energy: −1.567 eV per atom, from bcc Ba (space group Im-3m), ferromagnetic hcp Gd (space group P6_3/mmc), tetragonal In (space group I4/mmm) and trigonal Te (space group P3_121).", "Magnetism: antiferromagnetic, with no net moment. Spins are opposed in all of the Gd–Gd pairs at 4.58 Å. The spins form (110) layers 1.9 to 2.6 Å apart, two up and two down. The moments within atomic spheres, whose radii are about 0.4 of each atom's shortest bond and so grow with it, are Gd ±7.02 μB.", "This is the lowest state found from seven collinear starts. On the structure relaxed from parallel spins, rougher runs with fewer k-points give the states these energies in meV per Gd, by the share of Gd–Gd pairs that are opposed: this order (all at 4.59 Å, half at 7.70 Å and half at 10.51 Å), −0.8; none at 4.59 Å, half at 7.70 Å and all at 10.51 Å, −0.3; none at 4.59 Å, all at 7.70 Å and all at 10.51 Å, −0.2; none at 4.59 Å, all at 7.70 Å and none at 10.51 Å, −0.2; parallel, 0. With each relaxed and with the full k-points, this state lies 0.7 meV per Gd below parallel spins. The list leaves out further states, from −0.1 up.", "Band gap (r²SCAN): 1.10 eV, direct. That is in the zone of the magnetic cell, which is twice as large as the crystal's primitive cell and folds its bands. Spin–orbit coupling, which is left out, may narrow this gap. In our tests on 257 tellurides, pooled over methods from PBE and r²SCAN to hybrids and G₀W₀, it took 0.2 eV off the gap in the median, and up to 0.6.", "Spin–orbit coupling: nothing is counted, since the run with it ended with other moments than the run without, which may or may not be the coupling's doing. In r²SCAN their gaps are 0.39 eV with it and 1.10 eV without it, on their own k-mesh.", "Spin moments in μB with the coupling (and without it, on the same k-mesh), given without their signs, and started from the ground state's own along c: Gd 1.02 (7.02). Orbital moments aren't counted."]}, "run_times": {"this_calculation": ["The learned potential PET-OMat, first guess at the structure, which DFT may not use (18 atoms): 18 s on 4 vCPUs (AMD EPYC).", "r²SCAN single point, 8 runs (spin-polarised): from 23 s (18 atoms, 12 k-points, light settings) to 3.2 min (36 atoms, 6 k-points, light settings) on 4 vCPUs (AMD EPYC), summing to 8.0 min.", "r²SCAN single point, 4 runs (36 atoms, spin-polarised): from 17 s (5 k-points, light settings) to 51 s (12 k-points, light settings) on 16 vCPUs, summing to 2.0 min.", "r²SCAN relaxation, 4 runs (spin-polarised): from 41 s (18 atoms, 20 k-points, 7 steps) to 5.4 min (36 atoms, 40 k-points, 3 steps) on 16 vCPUs, summing to 8.6 min.", "r²SCAN single point with band energies, 2 runs (36 atoms, 40 k-points, spin-polarised): 2.0 min (bands at 5 k-points) and 4.2 min (bands at 28 k-points) on 16 vCPUs.", "r²SCAN+SOC single point with band energies (36 atoms, 6 k-points, bands at 11 k-points): 2.1 h on 16 vCPUs (Intel Xeon).", "Together these used 39 vCPU-hours."]}}